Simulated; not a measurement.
{"formula": "Na3GdBr6", "space_group": "P2_1/c", "property": "electric field gradients and quadrupole couplings", "method": {"name": "r²SCAN+rVV10", "program": "dft", "known_error": "In our tests on 74 crystals, none a known magnet or with a U, 83 quadrupole couplings lay typically 10% from the measured ones, but small ones can be far off, and in four salts with nearly degenerate d orbitals Fe's Mössbauer splittings were mostly 1.6 to 3 times too large."}, "notes": ["The gradients are for atoms at rest. Vzz is the tensor's principal value of largest size. A coupling is the size of eQVzz/h, for the isotope's tabulated quadrupole moment Q (Stone, IAEA, INDC(NDS)-0833, 2021). A site's number counts its element's sites in the structure's order.", "Spin–orbit coupling is left out, which can move the gradients at and beside Gd. In our tests it moved some heavy elements' by next to nothing, and Bi's in Bi₂Se₃ by over half.", "The gradient at Gd is less sure than the known error says: in our tests on three metals, Gd's was 0.4 to 1.6 times the measured one.", "The gradients are those of the magnetic state, whose order, uneven filling of the orbitals or slight distortion can give a site a gradient or an asymmetry that the structure's symmetry forbids. Where it makes a site's atoms differ, the largest is given. An NQR line leaves out the hyperfine field of that order, which would split it.", "The remaining notes are on the crystal's structure and ground state.", "The gap of a halide in r²SCAN+rVV10 is typically 25 to 35% too narrow, by our tests.", "r²SCAN+rVV10 can choose the wrong magnetic order, or give one to a crystal that really has none."], "caution": "Some of these results are doubtful; see the notes after them.", "values": {"sites": {"Na1": {"Vzz_1e21_V_per_m2": 0.32, "asymmetry": 0.33, "isotope": "23Na", "quadrupole_coupling_size_MHz": 0.807, "highest_NQR_line_MHz": 0.411}, "Na2": {"Vzz_1e21_V_per_m2": -0.49, "asymmetry": 0.79, "isotope": "23Na", "quadrupole_coupling_size_MHz": 1.23, "highest_NQR_line_MHz": 0.679}, "Gd": {"Vzz_1e21_V_per_m2": -2.23, "asymmetry": 0.55, "isotope": "155Gd", "quadrupole_coupling_size_MHz": 68.6, "highest_NQR_line_MHz": 36.0}, "Br1": {"Vzz_1e21_V_per_m2": 5.71, "asymmetry": 0.39, "Vzz_axis": "at 15° to its shortest bond (to Gd)", "isotope": "79Br", "quadrupole_coupling_size_MHz": 42.6, "highest_NQR_line_MHz": 21.9}, "Br2": {"Vzz_1e21_V_per_m2": 8.44, "asymmetry": 0.43, "Vzz_axis": "towards a neighbouring Gd", "isotope": "79Br", "quadrupole_coupling_size_MHz": 63.0, "highest_NQR_line_MHz": 32.4}, "Br3": {"Vzz_1e21_V_per_m2": -7.22, "asymmetry": 0.82, "Vzz_axis": "at 82° to its shortest bond (to Gd)", "isotope": "79Br", "quadrupole_coupling_size_MHz": 53.9, "highest_NQR_line_MHz": 29.8}}}, "structure": {"cell": {"a": 7.068, "b": 7.68, "c": 12.685, "beta": 122.8}, "sites": [["Na", "2a", 0, 0, 0], ["Na", "4e", 0.2037, 0.0966, 0.7426], ["Gd", "2d", 0.5, 0, 0.5], ["Br", "4e", 0.1029, 0.1793, 0.4282], ["Br", "4e", 0.2555, 0.6862, 0.4219], ["Br", "4e", 0.4072, 0.0593, 0.2558]], "relaxed_in": "r²SCAN+rVV10", "starting_structure": "a calculated one from the Materials Project"}, "ground_state": {"method": "r²SCAN+rVV10", "program": "dft", "energy_above_hull_meV_per_atom": 19, "magnetic_order": "ferromagnetic", "kind_of_order_is_decided_in_this_method": false}, "notes_on_the_results": {"notes": ["By Löwdin's projections, Br1's p orbital along the axis of Vzz holds 1.80 electrons, and the two across it 1.88 each on average; Br2's p orbital along the axis of Vzz holds 1.79 electrons, and the two across it 1.89 each on average; Br3's p orbital along the axis of Vzz holds 1.90 electrons, and the two across it 1.84 each on average. These counts move charge from anions to cations, so they compare only between sites with like neighbours, and to about 0.03 electron. In our tests an imbalance of under 0.2 electron followed the gradient poorly.", "Where the asymmetry is near 1, Vzz's sign and axis say little.", "The remaining notes are on the crystal's structure and ground state.", "The magnetic order is undecided, since the lowest states are too close to rank with confidence. The spins lie 7.1 Å or more apart and hardly couple, so they would be paramagnetic at all but the lowest temperatures.", "The gap depends on the order: in r²SCAN+rVV10 and on the same k-points, another state, with opposed spins and no net moment, has a gap that is 0.05 eV wider."]}, "run_times": {"this_property": ["r²SCAN+rVV10 single point with electric field gradients (20 atoms, 72 k-points, spin-polarised): 56 s on 16 vCPUs (AMD EPYC).", "r²SCAN+rVV10 single point (20 atoms, 72 k-points, spin-polarised): 65 s on 16 vCPUs (AMD EPYC).", "Together these used 32 vCPU-minutes."]}}